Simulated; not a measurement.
{"material": "amorphous Si₆₈Al₃₂ oxide", "family": "silicate glasses and oxynitrides", "design": {"base": "Si", "second": "Al", "second_percent": 32, "third": null, "third_percent": 0, "fourth": null, "fourth_percent": 0, "nitrogen": 0}, "nominal_atomic_percent": {"Al": 11.27, "O": 64.79, "Si": 23.94}, "method": "One cell of this glass, which learned potentials quenched from the melt and DFT then relaxed. One cell's values scatter about the glass's. Springs kept the hot anions from pairing. So fast a quench leaves more disorder than a real glass has, and the composition may really crystallise or unmix. VASP then calculated the cells in r²SCAN+rVV10 at one k-point, without spin. A cell counts as relaxed if no force is over 0.15 eV/Å. A learned potential proposes how the ions follow a strain or a field, and directions in which it slides are pinned. That can leave one cell's modulus a fifth too high. The moduli are Voigt's averages, an upper bound. Neighbours are counted within 1.32 times the cation's usual distance to its three nearest anions, and their means are over the cations. The mean bond length averages each kind of bond's median. The formation energy is from the elements' crystals and molecules, whose runs had their own cutoff and k-meshes, with no correction. The electrons' responses are plain r²SCAN's. The spectrum is of independent electrons on a finer mesh, with the empty bands raised by HSE06's shift. Tauc's line is fitted where α is 30,000 to 200,000 per cm, and no gap is given where it ends well below the cells' lowest transitions. The index is at 633 nm, from ε∞ in a finite field, with that spectrum's dispersion.", "check_against_measurements": {"summary": "Against measurements on dense films and bulk glasses of oxides and oxynitrides, this method's mean error, and its root-mean-square error in a change, were: density 1% low and 5% (45 cases); Young's modulus 18% low and 21% (29 cases); index 1% high and 3% (34 cases); dielectric constant κ 3% low and 37% (76 cases); Tauc gap 13% low and 23% (31 cases, and 1 with no value). Over amorphous materials of all sorts, they were 1% high and 2% for 50 bond lengths, and 1% high and 13% for 53 coordination numbers. No formation energy or thermal conductivity was compared.", "properties": {"density": {"bar": "met", "least_change_taken_as_resolved": "12%"}, "Young's modulus": {"bar": "missed, with an error in a change of 21% (23% among films), against a bar of 11% and 64% for predicting no change", "least_change_taken_as_resolved": "26%"}, "refractive index": {"bar": "missed, with an error in a change of 4.1% among films, against a bar of 3.5% and 19% for predicting no change", "least_change_taken_as_resolved": "7%"}, "dielectric constant κ": {"bar": "missed, with an error in a change of 37% (45% among films), against a bar of 15% and 90% for predicting no change", "least_change_taken_as_resolved": "57%"}, "Tauc gap": {"bar": "missed, with an error in a change of 23%, against a bar of 9% and 39% for predicting no change", "least_change_taken_as_resolved": "26%"}, "mean bond length": {"bar": "missed, with an error in a change of 2.7% among films, against a bar of 2% and 22% for predicting no change", "least_change_taken_as_resolved": "4%"}, "mean coordination number": {"bar": "missed, with an error in a change of 13% (15% among films), against a bar of 10% and 69% for predicting no change", "least_change_taken_as_resolved": "17%"}}}, "atoms_in_the_cell": {"Al": 10, "O": 63, "Si": 24}, "density_g_per_cm3": 2.387, "youngs_modulus_gpa": 75.361, "mean_coordination": 3.971, "mean_bond_length_angstrom": 1.652, "formation_energy_ev_per_atom": -3.004, "static_dielectric_constant": 4.524, "refractive_index": 1.506, "tauc_gap_ev": 6.573, "bulk_modulus_gpa": 45.73, "shear_modulus_gpa": 30.751, "electronic_dielectric_constant": 2.243, "hse06_gap_between_levels_at_gamma_ev": 6.191, "failures": [], "structure_from_the_learned_potential": {"cubic_cell_side_angstrom": 11.061, "positions_angstrom": {"Al": [[1.294, 0.402, 5.685], [8.704, 8.931, 3.762], [6.216, 3.552, 8.249], [7.814, 10.402, 10.137], [5.63, 8.986, 5.192], [7.699, 7.183, 9.508], [5.324, 6.431, 4.262], [9.096, 0.561, 1.888], [8.033, 4.841, 6.616], [4.817, 10.308, 10.952]], "O": [[9.755, 7.927, 0.329], [1.766, 4.822, 8.812], [3.635, 7.457, 1.857], [8.541, 0.442, 6.062], [3.596, 9.895, 2.718], [3.523, 3.242, 0.502], [0.385, 6.16, 10.613], [8.897, 9.059, 6.686], [8.019, 5.693, 10.303], [6.032, 3.346, 1.187], [2.339, 5.356, 1.325], [3.551, 9.594, 10.065], [0.356, 7.176, 2.045], [6.803, 5.708, 3.811], [8.708, 6.409, 6.512], [6.571, 10.352, 7.356], [6.131, 10.96, 9.831], [5.31, 8.135, 3.627], [6.483, 1.872, 7.947], [2.061, 1.443, 6.787], [8.863, 10.798, 3.489], [4.069, 1.257, 3.384], [4.705, 10.431, 5.237], [2.153, 4.948, 6.24], [0.958, 6.15, 4.284], [4.52, 1.925, 5.81], [3.994, 5.951, 7.786], [5.535, 7.326, 5.959], [8.349, 3.209, 10.853], [6.188, 4.93, 6.949], [3.713, 5.864, 4.366], [1.189, 8.615, 10.948], [7.701, 1.453, 1.566], [8.015, 8.391, 2.282], [4.224, 0.658, 8.084], [1.534, 3.066, 2.44], [3.686, 3.327, 7.75], [9.19, 7.617, 8.77], [1.963, 8.453, 8.367], [8.769, 10.362, 0.618], [8.235, 3.877, 2.439], [7.285, 9.543, 4.758], [1.119, 9.882, 6.237], [4.347, 0.595, 0.827], [3.098, 7.016, 10.354], [6.544, 1.038, 4.34], [9.511, 5.807, 3.442], [10.23, 4.331, 9.29], [5.454, 3.835, 9.731], [0.008, 7.566, 6.897], [8.717, 10.809, 8.739], [4.837, 5.536, 0.534], [8.333, 4.056, 5.121], [8.002, 4.009, 8.256], [1.938, 0.597, 1.897], [7.498, 8.646, 10.562], [0.837, 1.123, 4.233], [6.294, 7.157, 8.485], [5.503, 9.196, 1.075], [10.182, 8.186, 4.135], [10.549, 1.4, 1.964], [0.981, 3.603, 11.001], [2.42, 7.6, 5.897]], "Si": [[5.818, 0.467, 8.263], [9.496, 7.615, 7.22], [1.382, 8.416, 6.858], [5.485, 6.396, 7.364], [4.957, 3.951, 0.179], [8.494, 8.712, 0.824], [8.252, 10.411, 7.261], [7.78, 0.1, 4.679], [7.594, 3.009, 1.247], [10.776, 6.81, 3.494], [0.594, 4.734, 9.918], [3.564, 1.824, 7.12], [0.218, 7.455, 0.47], [8.203, 4.866, 3.717], [4.939, 0.871, 4.673], [8.68, 4.348, 9.752], [3.501, 0.361, 2.144], [2.457, 8.456, 9.908], [2.105, 3.769, 1.098], [4.556, 8.697, 2.257], [0.904, 1.565, 2.673], [2.322, 6.143, 5.137], [3.465, 6.349, 0.718], [2.878, 4.763, 7.663]]}}, "structure_relaxed_by_dft": {"cubic_cell_side_angstrom": 11.073, "positions_angstrom": {"Al": [[1.297, 0.394, 5.687], [8.703, 8.928, 3.767], [6.223, 3.559, 8.253], [7.828, 10.41, 10.15], [5.625, 8.995, 5.203], [7.704, 7.187, 9.519], [5.33, 6.444, 4.272], [9.102, 0.56, 1.897], [8.038, 4.852, 6.614], [4.836, 10.318, 10.972]], "O": [[9.785, 7.979, 0.328], [1.763, 4.835, 8.822], [3.642, 7.476, 1.839], [8.543, 0.436, 6.067], [3.597, 9.909, 2.713], [3.519, 3.25, 0.488], [0.375, 6.176, 10.623], [8.914, 9.072, 6.696], [8.031, 5.704, 10.326], [6.033, 3.337, 1.168], [2.349, 5.362, 1.327], [3.584, 9.579, 10.087], [0.361, 7.176, 2.045], [6.818, 5.737, 3.824], [8.709, 6.422, 6.517], [6.577, 10.368, 7.369], [6.144, 10.965, 9.846], [5.303, 8.147, 3.64], [6.498, 1.877, 7.978], [2.077, 1.437, 6.773], [8.861, 10.794, 3.487], [4.068, 1.26, 3.393], [4.706, 10.444, 5.249], [2.154, 4.949, 6.245], [0.96, 6.157, 4.29], [4.542, 1.935, 5.826], [3.995, 5.953, 7.796], [5.538, 7.334, 5.968], [8.351, 3.211, 10.86], [6.189, 4.932, 6.952], [3.719, 5.873, 4.37], [1.216, 8.618, 10.964], [7.714, 1.467, 1.59], [8.024, 8.378, 2.286], [4.233, 0.666, 8.101], [1.539, 3.067, 2.439], [3.683, 3.332, 7.76], [9.192, 7.621, 8.78], [1.981, 8.452, 8.375], [8.755, 10.378, 0.632], [8.229, 3.913, 2.422], [7.286, 9.541, 4.769], [1.13, 9.888, 6.248], [4.363, 0.597, 0.827], [3.103, 7.002, 10.355], [6.549, 1.031, 4.344], [9.528, 5.812, 3.449], [10.234, 4.347, 9.299], [5.45, 3.853, 9.726], [0.009, 7.571, 6.914], [8.728, 10.818, 8.753], [4.848, 5.536, 0.54], [8.341, 4.063, 5.119], [8.001, 4.035, 8.263], [1.948, 0.608, 1.888], [7.508, 8.65, 10.571], [0.845, 1.107, 4.23], [6.3, 7.153, 8.497], [5.527, 9.217, 1.093], [10.192, 8.197, 4.137], [10.559, 1.396, 1.971], [0.973, 3.622, 11.015], [2.424, 7.601, 5.907]], "Si": [[5.827, 0.471, 8.283], [9.506, 7.626, 7.228], [1.387, 8.42, 6.868], [5.485, 6.399, 7.37], [4.958, 3.953, 0.166], [8.498, 8.721, 0.829], [8.261, 10.423, 7.273], [7.783, 0.091, 4.682], [7.598, 3.018, 1.245], [10.793, 6.82, 3.498], [0.587, 4.75, 9.926], [3.572, 1.828, 7.128], [0.224, 7.472, 0.473], [8.213, 4.883, 3.717], [4.942, 0.874, 4.683], [8.683, 4.356, 9.761], [3.511, 0.368, 2.144], [2.476, 8.452, 9.915], [2.104, 3.776, 1.096], [4.563, 8.71, 2.263], [0.908, 1.564, 2.674], [2.325, 6.147, 5.141], [3.476, 6.353, 0.714], [2.876, 4.767, 7.672]]}}, "run_times": ["melt and quench on the learned potential PET-MAD-S 1.6 (with VASP's single points, to correct its pressure), 5 runs (97 to 102 atoms): 2,657 to 4,687 s each on 4 vCPUs (AMD EPYC, Intel Xeon).", "r²SCAN+rVV10 relaxation in VASP, 6 runs (97 to 102 atoms): 193 to 1,161 s each on 16 vCPUs (AMD EPYC, Intel Xeon).", "r²SCAN response to a field in VASP, 4 runs (97 to 102 atoms): 692 to 1,534 s each on 16 vCPUs (AMD EPYC, Intel Xeon).", "r²SCAN+rVV10 force constants in VASP, 4 runs (97 to 102 atoms): 444 to 617 s each on 16 vCPUs (AMD EPYC).", "r²SCAN+rVV10 elastic constants in VASP, 6 runs (97 to 102 atoms): 591 to 1,236 s each on 16 vCPUs (AMD EPYC, Intel Xeon).", "HSE06 levels in VASP, 4 runs (97 to 102 atoms): 117 to 164 s each on 16 vCPUs (AMD EPYC).", "r²SCAN optical spectrum in VASP, 4 runs (97 to 102 atoms): 377 to 730 s each on 16 vCPUs (AMD EPYC).", "r²SCAN response to a field in VASP (again, by damped steps, as the Born charges had missed their sum rule), 2 runs (97 to 102 atoms): 1,189 to 1,286 s each on 16 vCPUs (AMD EPYC, Intel Xeon).", "melt and quench on the learned potential PET-MAD-S 1.6 (102 atoms): 4,333 s on 4 vCPUs (AMD EPYC)."]}